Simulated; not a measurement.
{"formula": "NiV3O8", "space_group": "P1", "property": "surface energy and band edges", "of": {"face": "(1 0 0)", "terminations": ["O, with O at 0.45 Å and V at 0.58 Å beneath it as cut", "O, with O at 0.45 Å and Ni at 0.61 Å beneath it as cut"]}, "method": {"name": "r²SCAN+U (U = 2.4 eV on Ni and 1 eV on V) on a slab", "program": "dft"}, "notes": ["The cut breaks 7.9 V–O (1.95 to 2.15 Å) and 2.6 Ni–O (1.97 Å) bonds per nm², for the two new faces together.", "The slab's two sides differ, so its energy and stress are their means, and any pair of numbers is in the order of the terminations.", "With a U, the d or f electrons at a face may have several states, and no other was sought.", "The slab is bare and stoichiometric. A learned potential (PET-OMat) chose its cut.", "The remaining notes are on the crystal's structure and ground state.", "In our tests on oxides, the gap in r²SCAN with a U missed measured ones by 0.5 eV on average, and was about as often too wide as too narrow.", "r²SCAN+U can choose the wrong magnetic order, or give one to a crystal that really has none."], "caution": "Some of these results are doubtful; see the notes after them.", "structure": {"cell": {"a": 3.796, "b": 6.261, "c": 6.298, "alpha": 74.3, "beta": 89.87, "gamma": 72.44}, "sites": [["Ni", "1a", 0, 0, 0], ["V", "1a", 0.5795, 0.828, 0.396], ["V", "1a", 0.7534, 0.6079, 0.9815], ["V", "1a", 0.8797, 0.2129, 0.4138], ["O", "1a", 0.0441, 0.9005, 0.3517], ["O", "1a", 0.1702, 0.6491, 0.9855], ["O", "1a", 0.4182, 0.1525, 0.3794], ["O", "1a", 0.5441, 0.9052, 0.0588], ["O", "1a", 0.6432, 0.7034, 0.6805], ["O", "1a", 0.7376, 0.5183, 0.3314], ["O", "1a", 0.8484, 0.3159, 0.0434], ["O", "1a", 0.9219, 0.142, 0.6801]], "relaxed_in": "r²SCAN+U (U = 2.4 eV on Ni and 1 eV on V)", "starting_structure": "a calculated one from the Alexandria database", "slab": {"atoms": 120, "thickness_A": 18.0, "surface_cell": {"a": 6.3, "b": 12.4, "gamma": 76.4}}}, "values": {"mean_surface_energy_J_per_m2": null, "ionisation_energy_eV": null, "electron_affinity_eV": null}, "ground_state": {"method": "r²SCAN+U", "program": "dft", "energy_above_hull_meV_per_atom": 51, "magnetic_order": "ferromagnetic", "kind_of_order_is_decided_in_this_method": false}, "notes_on_the_results": {"notes": ["Those differ slightly, which adds to the error of any difference between the runs, and can by itself fail a check.", "As cut, the slab has an electric field inside, from a polar cut or from charge that passes between its sides, and it wasn't relaxed. Another termination of this face needn't have one. Such a field tilts a slab's levels, and makes its energy depend on its thickness. So its figures are unreliable, and none is given as a value.", "The remaining notes are on the crystal's structure and ground state.", "The crystal's relaxation began in space group Cm with 12 atoms in the primitive cell, and didn't keep that symmetry.", "The magnetic order is undecided, since the lowest states are too close to rank with confidence."], "on_the_method": {"known_error": "None applies, since it gives no value."}}, "run_times": {"this_property": ["The learned potential PET-OMat, first guess at the structure, which DFT may not use (24 atoms): 10 s on 4 vCPUs (AMD EPYC).", "The learned potential PET-OMat, screening and relaxations of candidate slabs, 8 runs: from 10 s (at most 96 atoms) to 6.8 min (at most 96 atoms, 1 face) on 16 vCPUs, summing to 35 min.", "r²SCAN+U single point, 25 runs (spin-polarised): from 26 s (24 atoms, 120 k-points) to 19 min (72 atoms, 81 k-points, cell with vacuum) on 16 vCPUs, summing to 2.3 h.", "r²SCAN+U single point, 6 runs (spin-polarised, cell with vacuum): from 18 min (216 atoms, 8 k-points) to 45 min (216 atoms, 24 k-points) on 32 vCPUs, summing to 3.1 h.", "r²SCAN+U single point, with its SCF unconverged (144 atoms, 15 k-points, spin-polarised, cell with vacuum): 3.5 h on 32 vCPUs (AMD EPYC).", "r²SCAN+U single point, out of memory, 2 runs (144 atoms, spin-polarised, cell with vacuum): 17 s (15 k-points) and 22 s (36 k-points) on 32 vCPUs.", "r²SCAN+U single point (144 atoms, 15 k-points, spin-polarised, cell with vacuum): 58 min on 32 vCPUs (AMD EPYC).", "r²SCAN+U single point, unfinished (144 atoms, 45 k-points, spin-polarised, cell with vacuum): 44 min on 32 vCPUs (AMD EPYC).", "r²SCAN+U relaxation in a fixed cell, 5 runs (spin-polarised): from 81 s (24 atoms, 120 k-points, 7 steps) to 28 min (144 atoms, 6 k-points, cell with vacuum, 18 steps) on 16 vCPUs (AMD EPYC), summing to 63 min.", "r²SCAN+U relaxation in a fixed cell, 3 runs (216 atoms, spin-polarised, cell with vacuum): from 25 min (10 k-points, 7 steps) to 43 min (6 k-points, 15 steps) on 32 vCPUs (AMD EPYC), summing to 1.8 h.", "r²SCAN+U single point with band energies (216 atoms, 24 k-points, bands at 11 k-points, spin-polarised, cell with vacuum): 50 min on 32 vCPUs (Intel Xeon).", "r²SCAN+U single point with band energies, 2 runs (spin-polarised): 15 s (12 atoms, 128 k-points, bands at 1 k-point) and 18 min (216 atoms, 8 k-points, bands at 11 k-points, cell with vacuum) on 16 vCPUs (AMD EPYC).", "r²SCAN+U single point with band energies (12 atoms, 72 k-points, bands at 1 k-point, spin-polarised): 22 s on 4 vCPUs (AMD EPYC).", "HSE06 single point with band energies (12 atoms, 72 k-points, bands at 5 k-points, spin-polarised): 62 s on 16 vCPUs (AMD EPYC).", "Together these used 418 vCPU-hours.", "These runs were for 9 cuts of its faces together."]}}